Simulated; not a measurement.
{"formula": "FeNi5Rh4", "space_group": "C2/m", "property": "Bader charges", "method": {"name": "r²SCAN, with Bader's analysis of the density", "program": "our DFT code", "known_error": "In our tests on over 100 crystals, our DFT code's and VASP's mean charges of an element differed by 0.01 e in the median, and by about 0.3 e at most, in perchlorates, where our DFT code's match a calculation with all the electrons."}, "notes": ["Sites are numbered by element in the order of the structure's list, and are given only where an element's atoms differ by 0.05 e or more.", "A Bader charge is not an oxidation state: in a salt it's usually smaller, and in an alloy it also counts how the atoms share the space.", "Our own script averages the atoms' charges, and gives any maximum of the density on a bond between two like atoms of a non-metal or metalloid to those atoms.", "Electrons between the atoms, as in an electride, count as an atom's unless the density has a maximum there.", "The remaining notes are on the crystal's structure and ground state.", "r²SCAN puts the magnetic metals Cr, Fe and Co too low in energy beside many of their compounds, so one that has been made can seem unstable, most of all where that element is among its competing phases.", "r²SCAN can give a metal moments that are too large, or that the real one lacks, and can choose the wrong order."], "caution": "The crystal's structure or ground state is in some doubt; see the notes after the results.", "values": {"mean_charges_e": {"Fe": 0.67, "Ni": 0.11, "Rh": -0.31}, "charges_of_unlike_sites_e": {"Ni1": 0.04, "Ni2": 0.18, "Ni3": 0.08, "Rh1": -0.25, "Rh2": -0.36}, "mean_basin_volumes_Å3": {"Fe": 10.0, "Ni": 10.7, "Rh": 14.7}}, "structure": {"cell": {"a": 13.241, "b": 3.658, "c": 5.171, "beta": 102.55}, "sites": [["Fe", "2a", 0, 0, 0], ["Ni", "2c", 0, 0, 0.5], ["Ni", "4i", 0.2002, 0, 0.5984], ["Ni", "4i", 0.4004, 0, 0.2075], ["Rh", "4i", 0.1997, 0, 0.0994], ["Rh", "4i", 0.4032, 0, 0.6949]], "relaxed_in": "r²SCAN", "starting_structure": "a calculated one from the Alexandria database"}, "ground_state": {"method": "r²SCAN", "program": "our DFT code", "energy_above_hull_meV_per_atom": 35, "magnetic_order": "ferromagnetic"}, "notes_on_the_results": {"notes": ["The remaining notes are on the crystal's structure and ground state.", "The ground state leaves out spin–orbit coupling, which is strong on Rh, and can change or remove the moments, and with them the order and any gap."]}, "run_times": {"this_property": ["Our DFT code, r²SCAN single point with Bader charges (10 atoms, 768 k-points, spin-polarised): 74 s on 16 vCPUs (AMD EPYC)."]}}